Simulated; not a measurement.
{"formula": "MnNi4", "space_group": "Immm", "property": "optical response and colour of a metal", "method": {"name": "r²SCAN", "program": "dft", "known_error": "In our tests on 21 metals, its reflectance near 633 nm missed the measured one by 4 percentage points in the median, but by 19 to 28 in copper, TiN and AuAl₂, and in an earlier test by 38 in VN."}, "notes": ["The spectrum is that of independent particles, without local fields or spin–orbit coupling. The free electrons' damping isn't calculated, but taken as 0.1 eV. The transitions between bands are smeared by 0.1 eV, and their lifetimes, which would smooth peaks and dips, are left out.", "A reflectance is a flat surface's at normal incidence, and the colour is that of its mirror reflection in daylight. They and ε are means over polarisations. The film is free-standing and has that mean ε, and the sunlight is AM1.5G. The sphere is far smaller than the wavelength, and a value for a range is a mean over photon energy.", "These are the figures of the magnetic order that is given, and can change much with that order. The plasma energy and colour can be far off if the moments are false.", "The lowest plasmon is taken as the first energy at which ε₁ rises through zero with an ε₂ under 2, or under 5 if that zero is sharp.", "The remaining notes are on the crystal's structure and ground state.", "Another structure of this formula, one from Alexandria in space group I4/m, lies 20 meV per atom below the crystal.", "r²SCAN can give a metal moments that are too large, or that the real one lacks, and can choose the wrong order."], "structure": {"cell": {"a": 2.574, "b": 3.417, "c": 12.697}, "sites": [["Mn", "2a", 0, 0, 0], ["Ni", "4i", 0, 0, 0.2025], ["Ni", "4i", 0, 0, 0.3948]], "relaxed_in": "r²SCAN", "starting_structure": "a calculated one from the Alexandria database"}, "values": {"unscreened_plasma_energy_of_free_electrons_eV": 6.17, "least_unscreened_plasma_energy_over_polarisations_eV": 5.6, "polarisation_of_plasmon_and_onset": "along a", "lowest_plasmon_eV": null, "interband_onset_eV": null, "reflectance_percent": {"450 nm": 63, "550 nm": 60, "633 nm": 64, "650 nm": 65}, "permittivity_at_633_nm": {"ε1": -8.9, "ε2": 23}, "interband_ε2": {"0.5 eV": 27, "0.75 eV": 30, "1 eV": 32, "1.25 eV": 35, "1.5 eV": 29, "2 eV": 22, "3 eV": 13, "5 eV": 6.4}, "plasmonic_quality_−ε1/ε2_at_633_nm": 0.38, "colour_CIELAB": {"L*": 82, "a*": 3, "b*": -1, "C*": 3}, "sunlight_absorbed_by_an_opaque_piece_percent": 34, "daylight_through_a_10_nm_film_percent": 20, "width_of_hyperbolic_range_eV": 0.0, "absorption_of_a_small_sphere_in_water_um2_per_um3": {"400 to 700 nm": 14, "700 to 1350 nm": 4.2}, "mean_interband_ε2_from_800_to_2500_nm": 31}, "ground_state": {"method": "r²SCAN", "program": "dft", "energy_above_hull_meV_per_atom": 74, "magnetic_order": "ferromagnetic"}, "notes_on_the_results": {"notes": ["The free electrons' plasma energy is 6.17 eV (6.6 along a, 6.2 along b and 5.6 along c). The plasmon is given for light polarised along a, where the crystal conducts best. That polarisation's ε₁ first rises through zero at 4.97 eV, but with an ε₂ of 6.7 that is too damped to count as a plasmon. That polarisation has no plasmon up to 24 eV.", "Up to 8 eV, the mean ε₂ of the transitions between bands has a local peak of 35 at 1.2 eV. For light polarised along a, the ε₂ of the transitions between bands is already over 1 at 0.3 eV, the lowest energy that is looked at, so no onset is given.", "At 633 nm, depending on the polarisation, it reflects 64% along a, 62% along b and 66% along c, a contrast of 4 points.", "The absorption of a small sphere of it in water has no strong, clear peak between 0.5 and 5 eV, but rises to 72 μm² per μm³ by 5 eV. The sphere's plasmon needs ε₁ near −3.5 and a small ε₂.", "From 0.98 eV to 1.33 eV, ε₁ is negative for one polarisation and positive for another, and that is the widest of several such stretches. But to count as hyperbolic it has to be larger in size than ε₂ in both, and no such range is 0.05 eV wide. Within that stretch it comes nearest at 1.12 eV, where ε is −18 + 38i along a, −13 + 34i along b and 4.2 + 38i along c."]}, "run_times": {"this_property": ["r²SCAN single point with independent-particle optics (5 atoms, 1,620 k-points, 810-point k-mesh for the optics, 95 bands, k·p interpolation between the k-points, spin-polarised): 3.3 min on 4 vCPUs (AMD EPYC)."]}}